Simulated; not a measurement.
{"formula": "Sr3P6O6N8", "space_group": "P-3", "property": "point defect", "of": {"defect": "Li on Sr's site", "site": ["Sr", "2d", "1/3", "2/3", 0.1158]}, "method": {"name": "DD-RSH-CAM supercell at one k-point, with the atoms held where r²SCAN left them after a search in PBEsol, and corrected for its size", "program": "VASP 6.6.1, with our DFT code for the band gap and the permittivities, and pydefect 0.10.1 for the correction", "known_error": "Four deep acceptors' levels were 0.4 to 1.2 eV deeper than measured."}, "notes": ["Charges from +1 to −1 were calculated, in a supercell of 69 atoms whose images lie 9.5 Å apart. There, at one mean-value k-point, away from Γ, VASP relaxed eleven defect structures with PBEsol, and then, with r²SCAN, the best at each charge that the defect held. A relaxation stops, often at its first step in the second functional, once it is predicted to gain under 4 meV more in the first or 8 meV in the second, and that gain is counted. One that runs out of steps may have up to 50 meV left. The size correction (after Kumagai and Oba) uses a static permittivity of 9.9 to 12.9 by axis. Of two sites it is on the one that is lowest at a charge of −1, by 0.18 eV in PBEsol. Its other charges were started only there, and on another site its levels may differ.", "Only the nearest neighbours are listed, so longer bonds may be left out.", "In our tests on nine oxides of Zn, Cd or main-group metals, DD-RSH-CAM's gap was always wider than the measured one, by 0.7 eV on average. So this gap may be too wide, and levels may lie nearer one edge or both than is given.", "The remaining notes are on the crystal's structure and ground state.", "The gap in r²SCAN is typically 20 to 30% too narrow, by our tests."], "structure": {"cell": {"a": 7.312, "c": 6.031}, "sites": [["Sr", "1a", 0, 0, 0], ["Sr", "2d", "1/3", "2/3", 0.1158], ["P", "6g", 0.176, 0.3982, 0.6104], ["O", "6g", 0.0739, 0.3641, 0.8387], ["N", "2d", "1/3", "2/3", 0.58], ["N", "6g", 0.0275, 0.3302, 0.3942]], "relaxed_in": "r²SCAN", "starting_structure": "a measured one from the Crystallography Open Database"}, "values": {"host_band_gap_eV": 7.37, "stable_charges": [0, -1], "further_charges_may_be_stable": true, "transition_levels": [{"charges": "0/-1", "above_valence_band_eV": 1.19, "below_conduction_band_eV": 6.19}]}, "ground_state": {"method": "r²SCAN", "program": "our DFT code", "energy_above_hull_meV_per_atom": 0, "magnetic_order": "none"}, "notes_on_the_results": {"notes": ["VASP then ran DD-RSH-CAM on three of the defect's structures and on the perfect cell, with the atoms held. Those are the states that were stable in r²SCAN or might become so, and the hybrid hasn't tested any other charge. The valence-band top is the perfect cell's highest level, moved by r²SCAN's step from its k-point to the true top, and the gap of 7.4 eV is DD-RSH-CAM's by our DFT code. DD-RSH-CAM's share of exact exchange falls from 100% at short range to 29% at long range, which is the inverse of the crystal's electronic permittivity, and is half way between at 0.3 Å.", "As the Fermi level rises through the gap, the defect's charge goes from 0 to −1. (0/−1) lies 1.19 eV above the valence-band top and 6.19 eV below the conduction-band bottom. No positive state was found to be stable in the gap (but no starting structure put a second hole into the first one's distortion).", "Counting from the valence-band top, the study from r²SCAN's energies, in HSE06's gap of 6.0 eV, has (0/−1) at 0.76 eV. That puts (0/−1) 5.25 eV below HSE06's conduction-band bottom. That study's energy at a charge of 0 isn't plain r²SCAN's, whose self-interaction tends to spread a carrier. The trapped hole's energy is taken from its orbital, as calculated in the same structure without that carrier.", "At a charge of −1, it has 2 O at 1.97 to 2.01 Å and 2 N at 2.14 to 3.35 Å, where Sr had 6 O at 2.66 to 2.89 Å and 5 N at 2.80 to 3.23 Å (of which 4 O are now 3.06 to 4.22 Å away and 3 N are now 3.03 to 3.96 Å away), and lies 1.3 Å off the site. At a charge of 0, with one unpaired electron and 80% of the atoms' spin on two N, it has 2 O at 1.96 to 1.99 Å and 3 N at 2.10 to 3.37 Å, where Sr had 6 O at 2.66 to 2.89 Å and 5 N at 2.80 to 3.23 Å (of which 4 O are now 3.05 to 4.32 Å away and 2 N are now 3.16 to 3.95 Å away), and lies 1.3 Å off the site.", "With self-interaction taken out, the study in r²SCAN traps a hole 0.76 eV from the valence-band top, at a charge of 0. Methods can differ by half an eV or more on such a carrier, even on one structure."]}, "run_times": {"this_property": ["Our DFT code, r²SCAN DFPT permittivity and Born charges with their ground state (23 atoms, 4×4×4 k-mesh, further k-points of its own for the field's response): 27 s on 16 vCPUs (AMD EPYC).", "Our DFT code, RPA@r²SCAN dielectric matrix at one q-point with its ground state (23 atoms, 3 k-points, 1,165 empty bands, 150 eV screening cutoff): 29 s on 16 vCPUs (AMD EPYC).", "Our DFT code, DD-RSH-CAM single point (23 atoms, 3×3×3 k-mesh): 40 s on 16 vCPUs (AMD EPYC).", "Our DFT code, DD-RSH-CAM's screened stand-in single point with band energies (23 atoms, 3×3×3 k-mesh, bands at 2 k-points): 73 s on 16 vCPUs (AMD EPYC).", "Our DFT code, r²SCAN single point (23 atoms, 4×4×4 k-mesh): 12 s on 4 vCPUs (AMD EPYC).", "Our DFT code, HSE06 single point with band energies (23 atoms, 3×3×3 k-mesh, bands at 2 k-points): 49 s on 16 vCPUs (AMD EPYC).", "Our DFT code, r²SCAN single point with band energies (23 atoms, 80 k-points, bands at 4 k-points): 10 s on 4 vCPUs (AMD EPYC).", "Our DFT code, r²SCAN DFPT Γ-point phonons, permittivity and Born charges with their ground state (23 atoms, 4×4×4 k-mesh, further k-points of its own for the field's response): 53 s on 16 vCPUs (AMD EPYC).", "pydefect, finite-size charge corrections, 24 runs: 2 to 4 s each on 4 vCPUs (AMD EPYC), summing to 68 s.", "Its runs, timed or not, include those on the perfect crystal, and the semilocal search for the defect's structures."]}}